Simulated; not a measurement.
{"film": "amorphous InGaZnO₄", "guest": "Na", "method": "Plane-wave PAW DFT in our DFT code, at Γ, in fixed periodic cells with one added atom of the guest. Many starts were proposed by a learned potential, and r²SCAN found every structure here, with a cutoff of 330 eV, coarse grids and a held total spin. Energies are single points at those structures, with a free spin and the program's search for lower electronic states, in r²SCAN, r²SCAN+rVV10 and PBEsol at 570 eV, and in HSE06 and DD-PBE0 at 510 eV. (The cutoffs are smooth, and the program's warnings quote their upper ends, 10% higher.) Another method may prefer another site, spin or path than r²SCAN's. DD-PBE0 is PBE0 with 1/ε∞ of exact exchange, here 0.25. A full shell with a wide gap was tested for a magnetic state only in r²SCAN. There is no spin–orbit coupling, and no thermal or zero-point term. A cell's highest filled and lowest empty Kohn–Sham levels are given where they lie at the guest, shifted for its images, which can put them outside the gap.", "cells": "The film is modelled by 6 periodic cells, with no surface, which were chosen from 8 for a low energy and a wide gap. First the learned potential PET-MAD-S 1.6 quenched them from the melt at a median rate of about 60 K/ps, with springs to keep hot anions from pairing. r²SCAN, in an earlier build of our DFT code, then aged each by keeping whichever of over 100 local disturbances lowered it, and r²SCAN+rVV10 relaxed it to zero stress. This record uses 3 of them.", "check_against_measurements": "We found no measured energy of solution or charge level to check these against. Ten ions' bonds in silica, two silicate glasses and As₂Se₃ were a mean of 3.7% from those in X-ray absorption, and mostly too long, which missed our mark of 3%. The measured ions have compensating charges nearby, which these lack, and six are in a glass of another composition.", "known_errors": "Cells scatter by a median 0.14 eV, and in 10 trials another seed's first search moved the stablest energy by a mean of 0.15 eV (each about 6% of a typical one), and at worst by 0.65 eV. In cells four times as large, 9 energies at charge +1 moved by a mean of 0.02 eV (about 1%), 16 at +2 by 0.10 eV (2%), and 10 at higher charges by 0.25 eV (5%), and at worst by 0.53 eV. About a tenth of charged sites have a potential that is centred away from the guest, and can be further off. VASP's r²SCAN, at the same structures, differed from 21 energies of solution by a mean of 0.04 eV (1.5%). A search twice as hard found a site over 0.1 eV lower for 16 of 81 charges, and ended that much higher for 3. Real films have rarer and deeper sites, and other defects, than a few small cells do, and their density may differ.", "film_alone": {"atoms_in_a_cell": {"Ga": 15, "In": 15, "O": 60, "Zn": 15}, "density_g_per_cm3": 6.12, "r²SCAN_permittivity_at_Γ_as_a_median_of_three_cells": {"static": 12.6, "optical": 3.97}, "gap_at_Γ_eV": {"r²SCAN": 1.51, "r²SCAN+rVV10": 1.47, "PBEsol": 0.96, "HSE06": 2.66, "DD-PBE0": 3.38}}, "definitions": "An energy of solution is that of moving one atom from its own crystal (bcc Na, relaxed in each semilocal method on a dense mesh), or from the vacuum, to the lowest site found in a cell. Any electrons go to or from the middle of that method's gap. A real contact sets another Fermi level, and each eV higher adds the charge × 1 eV, so a negative energy needn't mean that the metal dissolves. A charge is the whole cell's, and needn't be the guest's oxidation state. Its images are corrected by Kumagai and Oba's scheme. Charges from 0 to +1 were tried. A learned potential relaxed over 100 starts in a cell, in its voids and its bonds, and at each charge r²SCAN relaxed the lowest few and some others. The guest replaces no atom, so a slow reaction with the film could end lower. A charge has values only if r²SCAN leaves no loose electron, hole or spin in the film in at least half of the cells, though the film's own bonds may take up or give a pair of electrons. A level under 0 or over the gap lies in a band. Two of the film's atoms count as bonded up to 0.33 Å over their covalent radii's sum, unless both are Si, Ge, B or P and they share two or more N, O or C neighbours. A bond is listed as broken or made only if their distance also changes by over 0.5 Å, and a metal's contacts with metals, Si or Ge aren't listed.", "stablest_charge_at_mid-gap": {"r²SCAN": "+1", "r²SCAN+rVV10": "+1", "PBEsol": "+1", "HSE06": "+1", "DD-PBE0": "+1"}, "its_mean_energy_of_solution_eV": {"from_its_crystal": {"r²SCAN": -2.79, "r²SCAN+rVV10": -2.94, "PBEsol": -2.71}, "from_the_free_atom": {"r²SCAN": -3.87, "r²SCAN+rVV10": -4.07, "PBEsol": -3.86, "HSE06": -3.88, "DD-PBE0": -3.92}}, "references'_moments_μB": {"the_free_atom": 1.0}, "methods_agree_on": {"the_sign_from_its_crystal": true, "the_sign_from_the_free_atom": true}, "by_charge": {"+1": {"mean_from_its_crystal_eV": {"r²SCAN": -2.79, "r²SCAN+rVV10": -2.94, "PBEsol": -2.71}, "mean_from_the_free_atom_eV": {"r²SCAN": -3.87, "r²SCAN+rVV10": -4.07, "PBEsol": -3.86, "HSE06": -3.88, "DD-PBE0": -3.92}, "r²SCAN_lowest_sites": {"cell 1": {"from_its_crystal_eV": -2.72, "charge_correction_in_that_eV": 0.14, "film's_bonds_changed": {"broken": {"In–O": 2, "Zn–O": 2}, "made": {"In–O": 2, "Zn–O": 2}}, "neighbours_Å": "O 2.27, O 2.29, O 2.39, O 2.68, O 2.74, O 2.84", "guest's_Bader_charge_e": 0.88, "cell's_moment_μB": 0, "atoms_within_3.6_Å_of_the_guest_xyz": "O 1.63 1.30 -0.92; O -2.23 -0.50 0.00; O 1.46 -1.87 -0.27; O -1.23 2.28 0.68; O -0.97 1.03 -2.34; O -1.39 0.33 2.45; Ga -2.10 -1.25 1.75; Ga -2.75 1.27 0.48; Ga 0.57 2.02 -2.28; In 2.65 -0.47 -1.59; O -1.17 -2.33 -1.79; In -0.12 2.07 2.48; Ga 0.63 -2.80 -1.63; O 1.20 -1.30 -2.95; Zn -0.62 -0.69 -3.33; O 1.83 2.50 1.55; O -0.89 -2.44 2.38; O 2.29 -0.72 2.64; Ga -2.92 -1.38 -1.57"}, "cell 2": {"from_its_crystal_eV": -2.83, "charge_correction_in_that_eV": 0.12, "film's_bonds_changed": {"broken": {"Ga–O": 1, "In–O": 1, "Zn–O": 2}, "made": {"In–O": 1, "Zn–O": 2}}, "neighbours_Å": "O 2.19, O 2.25, O 2.25, O 2.26, O 2.36, O 2.86", "guest's_Bader_charge_e": 0.87, "cell's_moment_μB": 0, "atoms_within_3.6_Å_of_the_guest_xyz": "O -1.01 1.06 1.63; O 0.79 -1.37 -1.61; O 1.26 -1.51 1.10; O -0.35 2.02 -0.93; O -2.05 -0.49 -1.06; O 2.73 0.84 -0.13; Zn -1.54 1.09 -2.16; Ga 2.54 -0.20 1.38; In -1.12 -2.23 -1.61; Ga -1.26 2.78 0.49; Ga 0.36 1.91 2.53; O -1.40 -2.86 0.58; In 1.97 -2.68 -0.53; O 1.87 0.92 2.67; In 1.21 2.36 -2.28; In 0.06 -2.79 2.25; O 2.05 0.57 -2.90"}, "cell 3": {"from_its_crystal_eV": -2.82, "charge_correction_in_that_eV": 0.13, "film's_bonds_changed": "none", "neighbours_Å": "O 2.26, O 2.28, O 2.39, O 2.62, O 2.65, O 2.90, Zn 3.23", "guest's_Bader_charge_e": 0.88, "cell's_moment_μB": 0, "atoms_within_3.6_Å_of_the_guest_xyz": "O 0.79 2.00 -0.71; O -1.22 -1.80 0.68; O 2.09 -0.72 -0.90; O -0.11 0.95 2.44; O -2.45 0.21 1.01; O 1.90 -0.91 1.99; In 0.16 2.73 1.23; In -1.36 -0.76 2.61; Ga 2.43 -1.85 0.49; Zn 2.62 1.70 -0.13; O 0.47 -0.26 -3.14; Zn 0.77 1.64 -2.63; Zn -1.03 -1.49 -2.68; Ga -3.03 -1.30 -0.02; Ga -0.40 -3.34 0.16; O 2.22 1.92 1.81; O -1.48 3.21 0.05; Ga 2.06 -1.15 -2.68"}}}}, "charges_with_no_value": {"0": "In r²SCAN an electron lies in the film, away from the guest, in most or all of the cells."}, "run_times": ["the guest's starting places, by geometry alone, 3 runs: 5 s each on 4 vCPUs (AMD EPYC).", "relaxations with a learned potential, and not DFT, 12 runs (106 atoms): 6 to 18 s each on one shared H100.", "relaxations at each charge, in r²SCAN at the searches' cutoff, in our DFT code, 3 runs (106 atoms): 287 to 400 s each on 8 vCPUs (AMD EPYC).", "single points in r²SCAN, then r²SCAN+rVV10, then PBEsol, with the search for lower states, in our DFT code, 6 runs (105 to 106 atoms): 70 to 170 s each on 8 vCPUs (AMD EPYC, Intel Xeon).", "single points in HSE06, then DD-PBE0, with the search for lower states, in our DFT code, 6 runs (105 to 106 atoms): 19 to 55 s each on one H200.", "relaxations of the film with the guest taken out, in r²SCAN at the searches' cutoff, in our DFT code, 3 runs (105 atoms): 51 to 95 s each on 4 vCPUs (AMD EPYC, Intel Xeon).", "single points in r²SCAN, with the search for lower states, in our DFT code, 2 runs (105 atoms): 43 to 66 s each on 8 vCPUs (AMD EPYC).", "the free atom in r²SCAN, in our DFT code (1 atoms): 24 s on 8 vCPUs (AMD EPYC).", "the free atom in r²SCAN+rVV10, in our DFT code (1 atoms): 30 s on 8 vCPUs (AMD EPYC).", "the free atom in PBEsol, in our DFT code (1 atoms): 10 s on 8 vCPUs (AMD EPYC).", "the free atom in HSE06, in our DFT code (1 atoms): 23 s on 8 vCPUs (AMD EPYC).", "the free atom in DD-PBE0, in our DFT code (1 atoms): 25 s on 8 vCPUs (AMD EPYC).", "the guest's own crystal, relaxed in r²SCAN, in our DFT code (1 atoms): 10 s on 8 vCPUs (AMD EPYC).", "the guest's own crystal, relaxed in r²SCAN+rVV10, in our DFT code (1 atoms): 10 s on 8 vCPUs (AMD EPYC).", "the guest's own crystal, relaxed in PBEsol, in our DFT code (1 atoms): 8 s on 8 vCPUs (AMD EPYC)."]}